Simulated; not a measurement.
{"formula": "PbPuRuO6", "space_group": "P-31c", "property": "magnetic ground state among collinear orders", "method": {"name": "r²SCAN", "program": "dft", "known_error": "On compounds of Ce, Yb and the actinides in our tests, it told rightly whether a magnet has a net moment or is an antiferromagnet in 29 of 41, and gave moments to 30 of 43 that have no magnetic order."}, "notes": ["The moments are spins alone, and a site's is that within a sphere whose radius is about 0.4 of its atom's shortest bond. That holds only a third to three quarters of a 4d or 5d ion's spin.", "The values with spin–orbit coupling rest on a further run, with no atom moved and the spins started along c. All the others leave it out. A small change in an actinide's spin doesn't show that the coupling matters little.", "A partly filled 5f shell has several states in r²SCAN, and a calculation can end in one that is up to 0.1 eV per atom above the lowest, with another gap and another ranking of the magnetic orders.", "The moments on plutonium are the spins alone, without the orbital moment, which opposes the spin and is usually as large or larger. The real moments on plutonium, and their order, may be quite different, or they may vanish.", "r²SCAN puts the filled 5f levels of plutonium too high and the empty ones too low, so the real gap may be much wider than r²SCAN's, as it was by 1.5 to 2 eV in our tests of three dioxides.", "With spin–orbit coupling a gap in r²SCAN is usually too narrow, so it needn't be nearer the real one than the gap without.", "The magnetic orders were compared without spin–orbit coupling, which is strong on Ru, and can change which is lowest."], "caution": "Some of these results are doubtful; see the notes after them.", "structure": {"cell": {"a": 5.451, "c": 10.496}, "sites": [["Pb", "2b", 0, 0, 0], ["Pu", "2c", "1/3", "2/3", 0.25], ["Ru", "2d", "2/3", "1/3", 0.25], ["O", "12i", 0.023, 0.3819, 0.6456]], "relaxed_in": "r²SCAN", "starting_structure": "a calculated one from the Alexandria database"}, "values": {"magnetic_order": "antiferromagnetic", "kind_of_order_is_decided_in_this_method": true, "net_moment_μB_per_formula_unit": 0.0, "site_moments_μB": {"Pu": [2.63, -2.63], "Ru": [1.46, -1.46], "O": [0.14, -0.14]}, "with_spin_orbit": {"sizes_of_spin_moments_μB": {"Pu": 2.45, "Ru": 1.44}}, "without_it_on_the_same_k_points": {"sizes_of_spin_moments_μB": {"Pu": 2.63, "Ru": 1.46}}, "list_of_orders": [{"order": "the ground state's order (spins opposed in all of the Pu–Ru pairs at 3.14 Å and none at 5.27 Å)", "energy_meV_per_magnetic_atom": -9.6}, {"order": "spins opposed in all of the Pu–Ru pairs at 3.14 Å and half at 5.27 Å", "energy_meV_per_magnetic_atom": -5.0}, {"order": "spins opposed in 2/3 of the Pu–Ru pairs at 3.14 Å and all at 5.27 Å", "energy_meV_per_magnetic_atom": -3.3}, {"order": "spins opposed in 1/3 of the Pu–Ru pairs at 3.14 Å and none at 5.27 Å", "energy_meV_per_magnetic_atom": -0.3}, {"order": "Pu opposed to Ru (spins opposed in all of the Pu–Ru pairs at 3.14 Å and all at 5.27 Å)", "energy_meV_per_magnetic_atom": 0}, {"order": "Pu opposed to Ru (spins opposed in all of the Pu–Ru pairs at 3.14 Å and all at 5.27 Å) with another filling of the orbitals", "energy_meV_per_magnetic_atom": 94}]}, "ground_state": {"method": "r²SCAN", "program": "dft", "energy_above_hull_meV_per_atom": 82}, "notes_on_the_results": {"notes": ["By their coarse meshes of k-points, the list's energies can be several meV off.", "Spins are opposed in all of the Pu–Ru pairs at 3.15 Å. The spins form alternating (100) layers, 1.6 to 3.1 Å apart.", "This is the lowest state found from 14 collinear starts. The list's distances and energies, per Pu or Ru atom, are from rougher runs with fewer k-points, on the structure relaxed from parallel spins. With the two compared states relaxed and with the full k-points, this state lies 10.0 meV per Pu or Ru atom below the state that parallel spins led to. Some spins of a parallel start turned over by themselves, so there is no relaxed parallel state to compare with. The list leaves out further states, from 0.0 up.", "A run with spin–orbit coupling can settle in several states, so it was started both afresh and from the saved density of a run without the coupling. The start from the density gives the values with the coupling, since it ended 175 meV per Pu atom below the fresh start, which had a gap of 0.37 eV. These starts can't rule out a still lower state. Each run that read the density was on the DFT code, and its time includes a repeat of the run that saved it."]}}